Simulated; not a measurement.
{"formula": "Ca4N2Te", "space_group": "Cmcm", "property": "effective masses", "method": {"name": "r²SCAN without spin–orbit coupling or phonons, as the bare bands' conductivity masses, averaged over each edge's carriers at 300 K", "program": "The DFT code and BoltzTraP2 26.3.1", "known_error": "In our tests against HSE06 with spin–orbit coupling, r²SCAN's mean masses were 8% off for the electrons of 12 semiconductors and 13% off for the holes of nine, which were mostly too light."}, "notes": ["A carrier's mass is the harmonic mean over directions.", "The distance to the next band is the least at one k-point, among the states within 0.1 eV of the edge.", "Spin–orbit coupling on its heavy atoms can change the masses markedly.", "Coordinates of k are in the reciprocal axes of the conventional cell."], "caution": "The crystal's structure or ground state is in some doubt; see the notes after the results.", "values": {"electron_mass_mₑ": 0.65, "electron_masses_by_direction_mₑ": {"along a": 0.53, "along b": 0.61, "along c": 0.95}, "electron_density_of_states_mass_mₑ": 0.59, "effective_density_of_conduction_states_at_300_K_per_cm3": 1.1e+19, "conduction_bottom_at": "Γ", "distance_to_the_next_conduction_band_eV": 0.09, "hole_mass_mₑ": 1.6, "hole_masses_by_direction_mₑ": {"along a": 0.7, "along b": 3.7, "along c": 4.7}, "hole_density_of_states_mass_mₑ": 2.6, "effective_density_of_valence_states_at_300_K_per_cm3": 1e+20, "valence_top_at": "zone-boundary point k = (0, 1, 0)", "distance_to_the_next_valence_band_eV": 0.0}, "structure": {"cell": {"a": 3.84, "b": 12.385, "c": 12.521}, "sites": [["Ca", "4a", 0, 0, 0], ["Ca", "4c", 0, 0.4212, 0.25], ["Ca", "8f", 0, 0.2596, 0.5946], ["N", "8f", 0, 0.3607, 0.0674], ["Te", "4c", 0, 0.1109, 0.25]], "relaxed_in": "r²SCAN", "starting_structure": "a calculated one from the Alexandria database"}, "ground_state": {"method": "r²SCAN", "program": "dft", "energy_above_hull_meV_per_atom": 103, "magnetic_order": "none"}, "notes_on_the_results": {"notes": ["The remaining notes are on the crystal's structure and ground state.", "Without spin–orbit coupling, a narrow gap in r²SCAN of a compound of Sb, Te, Hg or Tl can be too wide as well as too narrow."]}, "run_times": {"this_property": ["r²SCAN single point with band energies, 5 runs (14 atoms, 40 k-points): from 8 s (bands at 50 k-points) to 18 s (bands at 320 k-points) on 16 vCPUs (AMD EPYC), summing to 66 s.", "r²SCAN single point with band energies, 2 runs (14 atoms, 40 k-points): 9 s (bands at 1 k-point) and 14 s (bands at 22 k-points) on 4 vCPUs (AMD EPYC).", "BoltzTraP2, band interpolation and Boltzmann transport (14 atoms, 10 bands, 481 irreducible k-points): 14 s on 4 vCPUs (AMD EPYC).", "Together these used 20 vCPU-minutes."]}}